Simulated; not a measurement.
{"formula": "Cs3Cu2CdBr9", "space_group": "P-3m1", "property": "Bader charges", "method": {"name": "r²SCAN+U+rVV10 (U = 3 eV on Cu), with Bader's analysis of the density", "program": "our DFT code", "known_error": "In our tests on over 100 crystals, our DFT code's and VASP's mean charges of an element differed by 0.01 e in the median, and by about 0.3 e at most, in perchlorates, where our DFT code's match a calculation with all the electrons."}, "notes": ["Sites are numbered by element in the order of the structure's list, and are given only where an element's atoms differ by 0.05 e or more.", "A Bader charge is not an oxidation state: in a salt it's usually smaller, and in an alloy it also counts how the atoms share the space.", "Our own script averages the atoms' charges, and gives any maximum of the density on a bond between two like atoms of a non-metal or metalloid to those atoms.", "Electrons between the atoms, as in an electride, count as an atom's unless the density has a maximum there."], "caution": "The crystal's structure or ground state is in some doubt; see the notes after the results.", "values": {"mean_charges_e": {"Cs": 0.84, "Cu": 0.74, "Cd": 1.06, "Br": -0.56}, "charges_of_unlike_sites_e": {"Br1": -0.52, "Br2": -0.59}, "mean_basin_volumes_Å3": {"Cs": 35.1, "Cu": 12.0, "Cd": 16.6, "Br": 32.7}}, "structure": {"cell": {"a": 7.458, "c": 9.146}, "sites": [["Cs", "1a", 0, 0, 0], ["Cs", "2d", "1/3", "2/3", 0.3342], ["Cu", "2d", "1/3", "2/3", 0.8436], ["Cd", "1b", 0, 0, 0.5], ["Br", "3e", 0.5, 0, 0], ["Br", "6i", 0.1719, 0.8281, 0.6755]], "relaxed_in": "r²SCAN+U+rVV10 (U = 3 eV on Cu)", "starting_structure": "a calculated one from the Alexandria database"}, "ground_state": {"method": "r²SCAN+U+rVV10", "program": "our DFT code", "energy_above_hull_meV_per_atom": 40, "magnetic_order": "none"}, "notes_on_the_results": {"notes": ["The remaining notes are on the crystal's structure and ground state.", "The ground state's Fermi level lies about 0.4 eV below a gap of about 1.4 eV, with 2 holes between them for every 15 atoms.", "The crystal comes out as a metal with its U, which suits insulators: a U favours moments, and an order of charges or orbitals that would open a gap can be missed."]}, "run_times": {"this_property": ["Our DFT code, r²SCAN+U+rVV10 single point with Bader charges (15 atoms, 288 k-points): 26 s on 16 vCPUs (Intel Xeon)."]}}